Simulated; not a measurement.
{"formula": "Ge3O4", "space_group": "P4_2/mbc", "property": "point defect", "of": {"defect": "N on O's site", "site": ["O", "8h", 0.1023, 0.6203, 0]}, "method": {"name": "r²SCAN supercell at one k-point, searched from several starting structures in PBEsol, relaxed in VASP, given its energies by single points in our DFT code, corrected for its size, and set against HSE06's band edges", "program": "VASP 6.6.1 for the supercells' structures, with our DFT code for their energies, our DFT code for the band edges and the permittivity, and pydefect 0.10.1 for the correction", "known_error": "Twenty-four acceptors' levels were 0.26 eV from measured ones on average, and mostly too deep, and localised holes were up to 0.8 eV too deep; formation energies were 0.5 eV off for Schottky and Frenkel pairs, nearly all in halides, and a like calculation of neutral oxygen vacancies was 0.8 eV off. All those tests but the oxygen vacancies' had VASP's energies for the supercells, and not our DFT code's. The cells weren't relaxed again in our DFT code, which would usually change the energies only slightly."}, "notes": ["The remaining notes are on the crystal's structure and ground state.", "The gap in r²SCAN is typically 20 to 30% too narrow, by our tests."], "caution": "Some of these results are doubtful; see the notes after them.", "values": {"host_band_gap_eV": 3.18, "stable_charges": [0, -1], "further_charges_may_be_stable": true, "transition_levels": [{"charges": "0/-1", "above_valence_band_eV": 0.92, "below_conduction_band_eV": 2.26, "kind": "hole localised at the defect"}], "formation_energy_with_fermi_level_at_valence_band_top_eV": {"0": 1.56, "-1": 2.47}, "formation_energy_with_fermi_level_in_mid_gap_eV": 0.88, "growth_for_these_energies": {"favours_the_defect": "most", "chemical_potentials_from_elements_at_0_K_eV": {"N": -1.03, "O": -2.73}, "in_equilibrium_with": ["the phases into which the crystal would decompose, in its place", "elemental Ge", "N₂ gas at 1000 K and 1 bar", "solid GeO₂ from the Materials Project"]}, "unpaired_electrons": {"0": 1, "-1": 0}}, "structure": {"cell": {"a": 8.042, "c": 5.641}, "sites": [["Ge", "4d", 0, 0.5, 0.25], ["Ge", "8h", 0.148, 0.1674, 0], ["O", "8g", 0.3317, 0.8317, 0.25], ["O", "8h", 0.1023, 0.6203, 0]], "relaxed_in": "r²SCAN", "starting_structure": "a guess, made by putting other elements into another crystal's structure, and relaxing or resizing it with learned potentials"}, "ground_state": {"method": "r²SCAN", "program": "our DFT code", "energy_above_hull_meV_per_atom": 100, "magnetic_order": "none"}, "notes_on_the_results": {"notes": ["Charges from +1 to −1 were calculated, in a supercell of 56 atoms whose images lie 9.8 Å apart. There, at one mean-value k-point, away from Γ, VASP relaxed ten defect structures with PBEsol, and then, with r²SCAN, the best at each charge that the defect held. A relaxation stops, often at its first step in the second functional, once it is predicted to gain under 4 meV more in the first or 8 meV in the second, and that gain is counted. One that runs out of steps may have up to 50 meV left. The size correction (after Kumagai and Oba) uses a static permittivity of 12.1 to 15.7 by axis. Of two sites it is on the one that is lowest at a charge of −1, by 0.47 eV in PBEsol. Its other charges were started only there, and on another site its levels may differ.", "Aligned by the mean electrostatic potential, HSE06's valence-band top lies 0.34 eV below r²SCAN's, and its conduction-band bottom 0.37 eV above r²SCAN's, whose gap is 2.47 eV with the supercell's settings. Unless it is said below, a deep level stays put while those edges move, so its depth changes by that edge's shift.", "The formation energies and levels are from single points in our DFT code with r²SCAN, at the same k-point, on the structures that VASP relaxed: the perfect cell's and the defect's at charges of +1 and −1, and also as the trapped hole distorts it. The elements' energies are our DFT code's too, as the chemical potentials are. The structures, the spins, the orbitals that decide which states count and the relaxation that follows a capture are VASP's. So are r²SCAN's own gap and band edges above, and the energy by which the perfect crystal traps a carrier, which therefore compares only roughly with the energies here.", "At the level (0/−1) the hole is localised on a single Ge (one with 1 N and 2 O neighbours). Its energy is taken from the orbital that it empties, in the distorted cell with that orbital filled, since r²SCAN would spread it out, and moves with the valence-band top from r²SCAN to HSE06. In our tests holes that spread this far over their neighbours came out 0.2 to 0.3 eV too deep in a cell of the usual size. It isn't known whether the defect can turn positive, since no starting structure put a second hole into the first one's distortion.", "At a charge of −1, it has 4 Ge at 1.91 to 2.19 Å, where O had 3 Ge at 1.90 to 2.04 Å. At a charge of 0 the defect has the localised hole. 41% of its orbital is on one Ge, with 15% on one N and 15% in all on two O nearby. The Ge's 2 bonds to O, of 1.97 Å, shorten by 0.11 Å, and its bond to N, of 1.98 Å, shortens by 0.12 Å. The Ge moves 0.22 Å relative to those neighbours. Another bond of 2.19 Å, between one Ge and one N, lengthens by 0.25 Å.", "These energies put the crystal 100 meV per atom above its competing phases of other formulas, so it is taken as level with them, which narrows the chemical potentials' range or fixes them.", "The following capture's numbers are only for information, and aren't settled, since the carrier is loosely trapped, and in GaN such a one's emission came out 0.8 eV too low. At a charge of 0 the defect can capture an electron from the conduction-band bottom, which frees 2.26 eV. The atoms then move, by 2.6 amu^½ Å in mass-weighted distance, and give 0.87 eV to phonons, so the emission peaks at 1.40 eV. Of that relaxation, 0.26 eV is the correction for the cell's size, mostly for the ions' polarisation beyond it. The motion and its forces are only those within the cell. By the forces that set off that motion, the phonons' mean energy is 61 meV, and so the Huang–Rhys factor is 14. That makes the band 0.54 eV wide at half its height in the cold, and 0.60 eV at 300 K. The two states' parabolas cross 0.56 eV up, which is the classical barrier to capture without light. Any error in HSE06's gap passes into these energies.", "These further numbers aren't settled. A state at a charge of +1 isn't counted, since this method can't put a further, loosely held hole on the same footing as the trapped first one. If it is counted, then by r²SCAN's own states, at +1 and −1, without the trapped one, (+1/−1) lies 0.05 eV above the valence-band top. A carrier in a wide orbital is counted from its band edge there, and moves with it from r²SCAN to HSE06. The energy of so spread a hole depends on the cell. At its one k-point, the perfect crystal's highest filled level lies 0.04 eV below the valence-band top.", "By this method a hole also traps itself in the perfect crystal, by perhaps 0.22 eV, so no more than the rest of its depth binds it to the defect.", "N₂ and O₂ are taken as no richer than at 1000 K and 1 bar, and all else is at 0 K. With the Fermi level less than 0.71 eV below the conduction-band bottom its energy is below zero, so it would form until it had pushed the Fermi level back. No growth is in equilibrium with so unstable a crystal. Its own atoms' chemical potentials are on average 0.10 eV higher than those that are used, and one element's may be many times that, which would shift the formation energies, but not the levels.", "Only the nearest neighbours are listed, so longer bonds may be left out. HSE06 often makes so wide a gap too narrow, by a few tenths of an eV or, in the widest, by over 2 eV, so levels may lie further from one edge or both than is given, and one just inside the true gap may be missed. The edges' error also passes into the formation energies of charged states, and of those with a shallow or localised carrier.", "The remaining notes are on the crystal's structure and ground state.", "The crystal's relaxation began in space group Pbam with 28 atoms in the primitive cell, and ended within 0.03 Å of the higher symmetry of space group P4_2/mbc.", "Learned potentials relaxed some other structures of this formula and put them higher, and DFT didn't calculate them, so one may still be lower."]}, "run_times": {"this_property": ["Our DFT code, r²SCAN single point (28 atoms, 24 k-points): 12 s on 4 vCPUs (Intel Xeon).", "Our DFT code, HSE06 single point with band energies (28 atoms, 36 k-points, bands at 1 k-point): 1.7 min on 16 vCPUs (Intel Xeon).", "Our DFT code, r²SCAN single point with band energies (28 atoms, 54 k-points, bands at 4 k-points): 13 s on 4 vCPUs (Intel Xeon).", "Our DFT code, r²SCAN DFPT Γ-point phonons, permittivity and Born charges with their ground state (28 atoms, 48 k-points, further k-points of its own for the field's response): 97 s on 16 vCPUs (AMD EPYC).", "pydefect, finite-size charge corrections, 18 runs: 2 to 3 s each on 4 vCPUs (AMD EPYC), summing to 44 s.", "Our DFT code, r²SCAN single point, 4 runs (56 atoms, 1 k-point): from 22 s to 53 s (both of those: charged cell) on 4 vCPUs (Intel Xeon), summing to 2.8 min.", "Our DFT code, r²SCAN single point with band energies (28 atoms, 54 k-points, bands at 12 k-points): 34 s on 4 vCPUs (Intel Xeon).", "Its runs, timed or not, include those on the perfect crystal, and any on an element, but not those behind its hull of competing phases."]}}